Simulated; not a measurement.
{"series": "Capture at the levels of Fe_In in bixbyite In₂O₃", "what_changes": "the charge", "about": "These values are gathered from the members' own records, and the series may have further members that aren't given here. A pair of members is compared in the methods that have both. The methods disagree on it if two put it in opposite orders, each by more than any stated margin, and it's otherwise too close to tell if one is within that margin. Signs are counted likewise. A percentage is null where the mean size is within the margin. Agreement between methods doesn't show that they're right.", "quantities": [{"quantity": "the level above the valence band, in eV", "methods_and_checks": ["DFT, in supercells of 120 to 224 sites, with the screened hybrid HSE06, r²SCAN with 1/ε∞ of exact exchange (DD-r²SCAN), the middle-range hybrid HISS and plain r²SCAN. Each has its own band edges and its own curves, along the line between the two charges' minima. A small v is a vacancy. HSE06's levels passed their lab check, missing 55 measured ones, mostly in Si, Ge and GaN, by 0.13 eV on average (10% of the gap), while HISS's and r²SCAN's failed it. HSE06's differences within a host missed by 0.14 eV, nearly their own mean size, its only three in oxides were about 0.4 eV too shallow, and no gate oxide or silicon nitride was checked."], "members": [{"member": "(+2/+1)", "note": "It lies on site 1 of In's 2 kinds (6 O at a mean 2.18 Å in the crystal). Its own record has further notes.", "HSE06": 0.4, "DD-r²SCAN": 0.64, "HISS": 0.48, "r²SCAN": 0.38}, {"member": "(+1/0)", "note": "It lies on site 2 of In's 2 kinds (6 O at a mean 2.19 Å in the crystal).", "HSE06": 0.74, "DD-r²SCAN": 0.95, "HISS": 0.8, "r²SCAN": 0.68}], "agreement": {"margin": 0.03, "all methods": {"on_each_member's_sign": {"disagree": 0}, "on_each_pair's_order": {"disagree": 0}}, "DD-r²SCAN against HSE06": {"on_each_member's_sign": {"disagree": 0}, "on_each_pair's_order": {"disagree": 0}, "mean_difference": 0.225, "mean_absolute_difference_as_percent_of_the_mean_size": 39.5, "mean_absolute_difference_in_changes_between_members_as_percent_of_their_mean_size": 8.8}, "HISS against HSE06": {"on_each_member's_sign": {"disagree": 0}, "on_each_pair's_order": {"disagree": 0}, "mean_difference": 0.07, "mean_absolute_difference_as_percent_of_the_mean_size": 12.3, "mean_absolute_difference_in_changes_between_members_as_percent_of_their_mean_size": 5.9}, "r²SCAN against HSE06": {"on_each_member's_sign": {"disagree": 0}, "on_each_pair's_order": {"disagree": 0}, "mean_difference": -0.04, "mean_absolute_difference_as_percent_of_the_mean_size": 7.0, "mean_absolute_difference_in_changes_between_members_as_percent_of_their_mean_size": 11.8}}}, {"quantity": "the mean of the two charges' relaxation energies, in eV", "methods_and_checks": ["DFT, in supercells of 120 to 224 sites, with the screened hybrid HSE06, r²SCAN with 1/ε∞ of exact exchange (DD-r²SCAN), the middle-range hybrid HISS and plain r²SCAN. Each has its own band edges and its own curves, along the line between the two charges' minima. A small v is a vacancy. These missed their lab check: 20 in HSE06, mostly in GaN, were too large by 0.17 eV on average (53% of their mean), as an offset and not a factor, though changes within a host were good to 28%."], "members": [{"member": "(+2/+1)", "note": "It lies on site 1 of In's 2 kinds (6 O at a mean 2.18 Å in the crystal). Its own record has further notes. r²SCAN's rests on an extended curve.", "HSE06": 0.94, "DD-r²SCAN": 0.91, "r²SCAN": 0.9}, {"member": "(+1/0)", "note": "It lies on site 2 of In's 2 kinds (6 O at a mean 2.19 Å in the crystal). r²SCAN's rests on an extended curve.", "HSE06": 0.93, "DD-r²SCAN": 0.89, "r²SCAN": 0.87}]}, {"quantity": "the classical barrier to capturing an electron, in eV, where the level is in the gap and the curves give one under 2.5", "methods_and_checks": ["DFT, in supercells of 120 to 224 sites, with the screened hybrid HSE06, r²SCAN with 1/ε∞ of exact exchange (DD-r²SCAN), the middle-range hybrid HISS and plain r²SCAN. Each has its own band edges and its own curves, along the line between the two charges' minima. A small v is a vacancy. These missed their lab check: half of 16 in HSE06 were 0.12 to 2.3 eV where the measured activation energy is under 0.09, so a high one doesn't show that the real capture is slow."], "members": [{"member": "(+2/+1)", "note": "It lies on site 1 of In's 2 kinds (6 O at a mean 2.18 Å in the crystal). Its own record has further notes. HSE06's, DD-r²SCAN's, HISS's and r²SCAN's rest on an extended curve.", "r²SCAN": 0.03}, {"member": "(+1/0)", "note": "It lies on site 2 of In's 2 kinds (6 O at a mean 2.19 Å in the crystal).", "r²SCAN": 0.0}]}, {"quantity": "the classical barrier to capturing a hole, in eV, where the level is in the gap and the curves give one under 2.5", "methods_and_checks": ["DFT, in supercells of 120 to 224 sites, with the screened hybrid HSE06, r²SCAN with 1/ε∞ of exact exchange (DD-r²SCAN), the middle-range hybrid HISS and plain r²SCAN. Each has its own band edges and its own curves, along the line between the two charges' minima. A small v is a vacancy. These missed their lab check: half of 16 in HSE06 were 0.12 to 2.3 eV where the measured activation energy is under 0.09, so a high one doesn't show that the real capture is slow."], "members": [{"member": "(+2/+1)", "note": "It lies on site 1 of In's 2 kinds (6 O at a mean 2.18 Å in the crystal). Its own record has further notes.", "HSE06": 0.06, "DD-r²SCAN": 0.01, "HISS": 0.05, "r²SCAN": 0.06}, {"member": "(+1/0)", "note": "It lies on site 2 of In's 2 kinds (6 O at a mean 2.19 Å in the crystal). DD-r²SCAN's and r²SCAN's rest on an extended curve.", "HSE06": 0.0, "DD-r²SCAN": 0.02, "HISS": 0.0, "r²SCAN": 0.0}], "agreement": {"margin": 0.03, "all methods": {"on_each_member's_sign": {"agree": 0, "disagree": 0}, "on_each_pair's_order": {"agree": 0, "disagree": 0}}, "DD-r²SCAN against HSE06": {"on_each_member's_sign": {"agree": 0, "disagree": 0}, "on_each_pair's_order": {"agree": 0, "disagree": 0}, "mean_difference": -0.015, "mean_absolute_difference_as_percent_of_the_mean_size": null, "mean_absolute_difference_in_changes_between_members_as_percent_of_their_mean_size": 116.7}, "HISS against HSE06": {"on_each_member's_sign": {"disagree": 0}, "on_each_pair's_order": {"disagree": 0}, "mean_difference": -0.005, "mean_absolute_difference_as_percent_of_the_mean_size": null, "mean_absolute_difference_in_changes_between_members_as_percent_of_their_mean_size": 16.7}, "r²SCAN against HSE06": {"on_each_member's_sign": {"disagree": 0}, "on_each_pair's_order": {"disagree": 0}, "mean_difference": 0.0, "mean_absolute_difference_as_percent_of_the_mean_size": null, "mean_absolute_difference_in_changes_between_members_as_percent_of_their_mean_size": 0.0}}}]}